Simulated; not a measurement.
{"formula": "K2UO4", "space_group": "I4/mmm", "property": "large polarons", "method": {"name": "r²SCAN, by Fröhlich's model and Feynman's solution of it, from the band masses, the Born charges and the vibrations at Γ", "program": "dft", "known_error": "In our tests on six simple semiconductors and halides, the electrons' coupling lay within 20% of the value that follows from measurements in five (listed by Devreese, arXiv:cond-mat/0004497) and was half of it in CuCl (whose measured phonon we took from memory), and holes, edges of d or f bands and compounds of Pb, Bi or Po weren't tested."}, "notes": ["Spin–orbit coupling is left out. Where an edge is made of the levels of U, other than s levels, it can change that carrier's mass severalfold, and the other values change with the mass.", "Masses are in electron masses, at the polar phonons' energy from each band edge, and α is the Fröhlich coupling. The model leaves out short-range forces, which can trap a carrier whatever its α.", "Here k is in the reciprocal vectors of the cell that is given.", "The remaining notes are on the crystal's structure and ground state.", "Where empty 5f levels set the gap, that in r²SCAN can be far narrower than a hybrid functional's, and we haven't tested it against measurement.", "With spin–orbit coupling a gap in r²SCAN is usually too narrow, so it needn't be nearer the real one than the gap without."], "caution": "Some of these results are doubtful; see the notes after them.", "structure": {"cell": {"a": 4.34, "c": 13.2}, "sites": [["K", "4e", 0, 0, 0.3491], ["U", "2a", 0, 0, 0], ["O", "4c", 0, 0.5, 0], ["O", "4e", 0, 0, 0.146]], "relaxed_in": "r²SCAN", "starting_structure": "a measured one from the Crystallography Open Database"}, "values": {"electron_frohlich_coupling": 19.5, "electron_polaron_binding_meV": null, "electron_polaron_mass_m_e": null, "hole_frohlich_coupling": 7.15, "hole_polaron_binding_meV": null, "hole_polaron_mass_m_e": null, "mean_longitudinal_polar_phonon_meV": 59}, "ground_state": {"method": "r²SCAN", "program": "dft", "energy_above_hull_meV_per_atom": 0, "magnetic_order": "none"}, "notes_on_the_results": {"notes": ["ε∞ is 3.56 and ε₀ is 11.9, and 1/ε∞ − 1/ε₀, as a mean over directions, is 0.193. The longitudinal polar modes that screen most lie between 20 and 94 meV. One mean stands for them only roughly.", "Electrons, at the zone-boundary point k = (0.5, 0.5, 0): the conductivity mass is 31, and α uses ⟨√m⟩² = 40. Summed over the polar modes, α is 19.47, and with a mean phonon of 58 meV the length √(ħ/2mω) is 1.3 Å. The polaron is bound by 2510 meV, and its mass is 220000. With the band's anisotropy, the coupling is taken to add to the polaron's mass as α = 24.85 would in a round band. By direction and band, the masses run from about 22 to 370 or more, so one mass stands for them only roughly. The polaron's binding and mass count as no value, since so strongly coupled a carrier may well trap itself and hop, which a large polaron's model doesn't describe.", "Holes, at the zone-boundary point k = (0, 0, 1): the conductivity mass is 4.8, and α uses ⟨√m⟩² = 5.4. Summed over the polar modes, α is 7.15, and with a mean phonon of 59 meV the length √(ħ/2mω) is 3.5 Å. The polaron is bound by 489 meV, and its mass is 160. With the band's anisotropy, the coupling is taken to add to the polaron's mass as α = 8.05 would in a round band. By direction and band, the masses run from about 3.6 to 16 or more, so one mass stands for them only roughly. The polaron's binding and mass count as no value, since so strongly coupled a carrier may well trap itself and hop, which a large polaron's model doesn't describe."]}, "run_times": {"this_property": ["r²SCAN DFPT Γ-point phonons, permittivity and Born charges with their ground state (7 atoms, 147 k-points, 256-point k-mesh for the field's response in a reduced basis, 576-point k-mesh for the sum of the electric susceptibility): 1.9 min on 16 vCPUs (AMD EPYC).", "r²SCAN single point with band energies, 2 runs (7 atoms, 72 k-points): 8 s (bands at 42 k-points) and 10 s (bands at 49 k-points) on 4 vCPUs (AMD EPYC).", "Together these used 31 vCPU-minutes."]}}